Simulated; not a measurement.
{"material": "amorphous SiO₂/largely crystalline HfO₂ with an oxide layer of 75% Cs and 25% Pb", "family": "dipole layers between amorphous silica and largely crystalline hafnia", "design": {"dopant": "Cs", "codopant": "Pb", "share": 25}, "added_cations_1e14_per_cm2": {"Cs": 5.44, "Pb": 1.81}, "method": "Learned potentials made this structure. NEP89 quenched the two films, and PET-MAD relaxed them, and then, with every mass set to 25 u, melted the middle of the stack at 5000 K, held it at 3200 K for 4.5 ps, cooled it to 1400 K in 9 ps and then to 100 K, and relaxed it. r²SCAN at 500 eV (PAW, Γ point, dipole correction) then relaxed it for up to 12 steps, towards 0.12 eV/Å. Atoms tagged 0 stayed where the potentials put them, and those tagged 2 moved as one body. The undoped stacks' and crystalline oxides' values were calculated beforehand in the DFT code, with the same PAW files. A threshold shift is the vacuum step of a blank, which is the same stack with a layer of HfO₂, less this stack's.", "check_against_measurements": "This method missed its check: for six elements, differences between mean shifts were 0.32 V off, where 0.25 was allowed and predicting no change gives 0.44. That supports a large change's direction, and not its size. The other quantities are unchecked. No measured shift was compared for Cs. No measured shift was compared for Pb.", "limits": "There is no silicon channel, gate metal or fixed charge, and the layer was put at the interface by hand. The potentials have no explicit long-range electrostatics. PET-MAD's energies favour large dipoles more than r²SCAN's do, so it probably exaggerates differences between layers. The slab's free faces can set its gap. The melt's height is fixed by an assumed volume for each oxide, which the added thickness mostly repeats.", "note": "This is one small glass. Its step scatters from glass to glass by 0.6 to 1.2 V, depending on the layer, so only the mean of many is a prediction. A state's shares are as the DFT code divides it among the atoms, and another division would give other shares.", "zero_of_the_shifts": "The blank only adds HfO₂ to HfO₂, which should shift nothing, yet its vacuum step lies 0.26 ± 0.05 V from that of the stack with no layer, for an unknown cause. So the zero of these shifts is unsure by about that much, and those from the blank were mostly more negative than the measured ones.", "threshold_shift_of_all_cells_V": {"mean": -2.036, "standard_error": 0.105, "cells": 127, "mean_from_the_stack_with_no_layer": -1.767}, "r2SCAN": {"vacuum_step_hafnia_less_silica_eV": 1.239, "slab_gap_eV": 2.821, "highest_filled_state_shares": {"O": 0.75, "Si": 0.01, "Hf": 0.04, "Cs": 0.01, "Pb": 0.2}, "lowest_empty_state_shares": {"O": 0.63, "Si": 0.35, "Hf": 0.0, "Cs": 0.01, "Pb": 0.0}, "threshold_shift_V": -2.798, "largest_force_left_eV_per_angstrom": 0.381, "dopants": {"Cs": {"effective_coordination_number": 5.41, "oxygen_bond_angstrom": 3.052, "share_of_its_oxygens_on_Si": 0.68, "share_of_its_oxygens_on_Hf": 0.32}, "Pb": {"effective_coordination_number": 2.74, "oxygen_bond_angstrom": 2.227, "share_of_its_oxygens_on_Si": 0.17, "share_of_its_oxygens_on_Hf": 0.83}}, "Si_O_Si_bridges": 46, "oxygens_on_one_Si": 4, "O_O_bonds": 0}, "structure_from_the_learned_potentials": {"cell_angstrom": [10.5, 10.5, 30.0], "elements": "O O Si O O O O Si Si O O Si O O O Si O O Si Si Si O O Si O O O Si O O Si Si O O O O O Si Si O O O Si Si O O Si O O Si O O O O O O O O O Si O Si Si O O O O Si Si O O Si O Hf O Hf O Hf Hf O O Hf Hf O O O O Hf O O O O O O O Hf O Hf O Hf O Hf O O Hf O O Hf O O O Hf O Hf O O O O O Hf O O O Hf O O O O Hf Hf O Hf Hf Hf O O O Hf O O O O O Hf Cs Pb O O Pb O O Cs Cs Cs Cs O Cs", "tags": "0111010001010011100100100000110011000100101011101110101000011010111101111122111211212222112221121111121221112222222211111211121212211212222112221111111111111", "positions_angstrom": [[2.293, 9.936, 7.069], [9.392, 1.175, 11.85], [5.201, 7.036, 11.69], [0.975, 5.194, 11.684], [10.026, 10.475, 7.274], [1.026, 10.387, 11.932], [7.614, 9.796, 5.966], [3.198, 8.731, 6.475], [0.568, 2.601, 8.542], [0.397, 1.262, 14.123], [9.346, 1.275, 5.178], [4.317, 10.054, 11.6], [1.461, 1.271, 8.55], [9.196, 4.045, 5.309], [4.138, 0.34, 12.929], [5.189, 5.447, 9.205], [6.842, 7.082, 11.752], [6.15, 9.936, 8.121], [1.002, 10.329, 7.969], [4.11, 4.339, 12.821], [3.392, 6.002, 7.351], [3.493, 7.612, 7.628], [5.589, 3.593, 12.562], [0.441, 7.893, 5.675], [5.853, 1.203, 6.16], [0.282, 7.858, 7.316], [1.754, 5.787, 7.418], [6.083, 5.442, 6.617], [6.071, 4.46, 10.092], [5.488, 0.176, 10.598], [0.398, 6.431, 8.127], [9.341, 2.633, 6.098], [3.268, 4.023, 11.404], [1.091, 2.559, 11.822], [2.081, 8.043, 5.403], [0.166, 2.857, 7.0], [4.703, 9.292, 5.993], [1.698, 3.84, 11.076], [6.062, 10.117, 6.505], [10.09, 9.16, 5.094], [3.434, 3.994, 14.176], [6.029, 2.026, 8.62], [8.052, 6.342, 12.613], [9.2, 10.286, 5.869], [0.797, 9.45, 9.358], [1.357, 3.721, 9.45], [1.562, 9.393, 10.8], [9.614, 5.577, 7.531], [7.45, 2.525, 11.007], [0.402, 1.276, 12.553], [9.694, 2.363, 9.424], [6.267, 6.156, 8.06], [4.547, 5.961, 12.685], [4.55, 5.86, 6.15], [3.104, 9.74, 10.544], [10.116, 6.56, 5.163], [7.469, 5.895, 5.844], [5.995, 3.833, 6.621], [8.076, 2.392, 7.078], [6.331, 0.567, 9.308], [4.794, 8.534, 12.056], [9.087, 5.544, 5.954], [8.707, 1.669, 10.481], [3.85, 4.76, 8.321], [1.374, 7.899, 11.488], [9.452, 6.928, 11.922], [4.742, 6.682, 10.147], [0.394, 6.624, 11.274], [6.465, 2.39, 7.103], [7.917, 0.447, 9.721], [0.204, 6.572, 9.664], [6.728, 3.872, 11.466], [4.732, 4.665, 19.209], [8.161, 0.795, 20.687], [4.66, 0.551, 22.897], [8.152, 1.813, 24.476], [9.977, 3.404, 17.271], [1.147, 5.908, 20.727], [3.052, 3.432, 19.257], [6.398, 2.964, 24.905], [4.832, 2.141, 19.193], [6.456, 8.633, 19.376], [9.898, 4.398, 23.374], [1.103, 9.868, 19.275], [4.659, 5.8, 22.892], [9.905, 0.522, 24.85], [1.148, 0.556, 22.892], [4.654, 7.06, 24.473], [8.014, 6.585, 14.151], [8.311, 7.412, 19.2], [9.907, 8.213, 24.903], [8.155, 8.529, 23.09], [4.656, 8.527, 23.084], [6.432, 9.934, 21.154], [7.991, 4.71, 19.191], [4.652, 1.813, 24.476], [7.956, 2.193, 19.153], [4.622, 6.051, 20.744], [8.247, 9.887, 19.268], [6.388, 3.353, 19.746], [6.335, 8.581, 17.355], [1.149, 1.813, 24.475], [2.63, 2.855, 17.447], [1.148, 3.28, 23.083], [1.151, 7.064, 24.47], [2.916, 9.908, 21.241], [1.166, 4.393, 19.331], [9.694, 3.497, 19.178], [6.408, 0.522, 24.848], [4.651, 3.274, 23.081], [2.901, 5.771, 24.835], [9.904, 9.65, 23.376], [8.147, 5.806, 22.893], [2.9, 4.394, 23.371], [8.149, 3.279, 23.085], [1.143, 5.804, 22.89], [2.731, 1.883, 20.532], [0.977, 7.322, 19.175], [2.866, 7.142, 20.844], [9.923, 8.55, 19.769], [6.402, 7.167, 20.893], [2.902, 8.211, 24.901], [10.112, 1.856, 20.392], [4.661, 0.731, 20.738], [9.818, 4.649, 21.146], [6.402, 5.771, 24.849], [9.912, 7.17, 21.197], [6.402, 8.212, 24.906], [2.844, 8.58, 19.31], [6.407, 9.646, 23.379], [8.16, 0.555, 22.894], [1.181, 0.646, 20.811], [8.153, 6.048, 20.762], [6.4, 4.398, 23.376], [6.396, 4.668, 21.282], [9.899, 2.964, 24.903], [2.902, 0.521, 24.843], [8.153, 7.06, 24.477], [2.901, 2.962, 24.901], [2.954, 4.646, 21.207], [9.887, 9.935, 21.296], [1.154, 8.53, 23.079], [9.898, 5.772, 24.845], [2.905, 9.646, 23.376], [4.551, 0.725, 16.696], [1.255, 3.302, 15.773], [3.039, 8.526, 17.314], [6.418, 1.924, 21.162], [4.715, 7.167, 16.88], [4.626, 9.867, 19.298], [4.661, 7.333, 19.109], [2.194, 9.211, 14.477], [7.547, 4.133, 15.705], [7.139, 10.308, 13.425], [8.142, 8.068, 9.203], [7.907, 4.783, 12.106], [8.979, 8.009, 16.352]]}, "structure_after_r2SCAN": {"cell_angstrom": [10.5, 10.5, 30.0], "elements": "O O Si O O O O Si Si O O Si O O O Si O O Si Si Si O O Si O O O Si O O Si Si O O O O O Si Si O O O Si Si O O Si O O Si O O O O O O O O O Si O Si Si O O O O Si Si O O Si O Hf O Hf O Hf Hf O O Hf Hf O O O O Hf O O O O O O O Hf O Hf O Hf O Hf O O Hf O O Hf O O O Hf O Hf O O O O O Hf O O O Hf O O O O Hf Hf O Hf Hf Hf O O O Hf O O O O O Hf Cs Pb O O Pb O O Cs Cs Cs Cs O Cs", "tags": "0111010001010011100100100000110011000100101011101110101000011010111101111122111211212222112221121111121221112222222211111211121212211212222112221111111111111", "positions_angstrom": [[2.293, 9.936, 7.069], [9.407, 1.179, 11.808], [5.227, 7.049, 11.624], [1.022, 5.208, 11.643], [10.026, 10.475, 7.274], [1.044, 10.432, 11.843], [7.614, 9.796, 5.966], [3.198, 8.731, 6.475], [0.568, 2.601, 8.542], [0.443, 1.352, 14.038], [9.346, 1.275, 5.178], [4.366, 10.057, 11.609], [1.461, 1.271, 8.55], [9.196, 4.045, 5.309], [4.118, 0.351, 12.916], [5.18, 5.448, 9.196], [6.867, 7.01, 11.571], [6.15, 9.936, 8.121], [1.002, 10.329, 7.969], [4.158, 4.359, 12.719], [3.392, 6.002, 7.351], [3.493, 7.612, 7.628], [5.636, 3.617, 12.493], [0.441, 7.893, 5.675], [5.853, 1.203, 6.16], [0.282, 7.858, 7.316], [1.754, 5.787, 7.418], [6.083, 5.442, 6.617], [6.079, 4.449, 10.032], [5.513, 0.196, 10.596], [0.398, 6.431, 8.127], [9.341, 2.633, 6.098], [3.317, 4.057, 11.294], [1.132, 2.568, 11.712], [2.081, 8.043, 5.403], [0.166, 2.857, 7.0], [4.703, 9.292, 5.993], [1.739, 3.865, 11.012], [6.062, 10.117, 6.505], [10.09, 9.16, 5.094], [3.451, 3.975, 14.041], [6.029, 2.026, 8.62], [8.044, 6.302, 12.507], [9.2, 10.286, 5.869], [0.842, 9.431, 9.334], [1.368, 3.752, 9.391], [1.617, 9.398, 10.78], [9.614, 5.577, 7.531], [7.437, 2.497, 10.908], [0.423, 1.315, 12.48], [9.695, 2.375, 9.402], [6.267, 6.156, 8.06], [4.579, 5.973, 12.613], [4.55, 5.86, 6.15], [3.166, 9.701, 10.53], [10.116, 6.56, 5.163], [7.469, 5.895, 5.844], [5.995, 3.833, 6.621], [8.076, 2.392, 7.078], [6.346, 0.572, 9.312], [4.898, 8.55, 12.021], [9.087, 5.544, 5.954], [8.715, 1.647, 10.45], [3.85, 4.76, 8.321], [1.395, 7.906, 11.452], [9.485, 6.934, 11.941], [4.702, 6.691, 10.1], [0.412, 6.634, 11.262], [6.465, 2.39, 7.103], [7.947, 0.437, 9.652], [0.171, 6.581, 9.654], [6.766, 3.854, 11.386], [4.715, 5.506, 18.56], [8.144, 1.621, 20.065], [4.658, 1.4, 22.255], [8.15, 2.662, 23.834], [9.908, 4.212, 16.709], [1.144, 6.775, 20.089], [3.033, 4.257, 18.689], [6.396, 3.813, 24.263], [4.819, 2.984, 18.55], [6.469, 9.475, 18.733], [9.896, 5.247, 22.732], [1.12, 10.714, 18.627], [4.657, 6.65, 22.25], [9.903, 1.371, 24.208], [1.147, 1.405, 22.251], [4.652, 7.909, 23.832], [7.812, 6.519, 14.032], [8.302, 8.265, 18.575], [9.906, 9.062, 24.261], [8.153, 9.378, 22.448], [4.655, 9.376, 22.443], [6.435, 10.783, 20.492], [8.0, 5.558, 18.564], [4.651, 2.662, 23.834], [7.951, 3.033, 18.544], [4.634, 6.88, 20.117], [8.248, 10.746, 18.622], [6.368, 4.182, 19.141], [6.369, 9.324, 16.685], [1.148, 2.662, 23.833], [2.454, 3.533, 16.974], [1.147, 4.129, 22.442], [1.149, 7.913, 23.828], [2.922, 10.742, 20.581], [1.148, 5.257, 18.7], [9.692, 4.316, 18.653], [6.407, 1.371, 24.206], [4.65, 4.124, 22.44], [2.9, 6.62, 24.194], [9.903, 10.499, 22.735], [8.146, 6.655, 22.251], [2.899, 5.243, 22.729], [8.148, 4.128, 22.444], [1.142, 6.653, 22.248], [2.736, 2.729, 19.958], [0.962, 8.159, 18.51], [2.865, 7.983, 20.204], [9.919, 9.419, 19.121], [6.41, 8.031, 20.26], [2.9, 9.06, 24.26], [10.118, 2.686, 19.795], [4.661, 1.567, 20.09], [9.811, 5.49, 20.508], [6.401, 6.62, 24.207], [9.916, 8.021, 20.539], [6.4, 9.061, 24.265], [2.862, 9.428, 18.723], [6.406, 10.495, 22.737], [8.158, 1.404, 22.253], [1.191, 1.474, 20.185], [8.143, 6.908, 20.141], [6.399, 5.246, 22.734], [6.386, 5.528, 20.635], [9.898, 3.814, 24.261], [2.9, 1.37, 24.202], [8.152, 7.91, 23.836], [2.899, 3.811, 24.259], [2.954, 5.489, 20.552], [9.89, 10.778, 20.646], [1.152, 9.379, 22.438], [9.897, 6.621, 24.204], [2.903, 10.495, 22.734], [4.18, 1.486, 15.84], [1.13, 3.782, 15.292], [3.07, 9.279, 16.738], [6.401, 2.772, 20.536], [4.75, 7.898, 16.328], [4.632, 10.71, 18.634], [4.691, 8.172, 18.506], [1.646, 9.188, 14.488], [7.266, 4.032, 15.505], [7.106, 9.828, 13.981], [8.164, 8.1, 9.215], [7.997, 4.758, 11.929], [9.358, 7.252, 16.238]]}, "run_times": ["melt and quench of 2 cells with the learned potential PET-MAD, 64 runs (157 atoms): 2,016 to 4,639 s each on 4 vCPUs (AMD EPYC, Intel Xeon).", "r²SCAN relaxation, 127 runs (157 atoms): 111 to 1,214 s each on 16 vCPUs (AMD EPYC, Intel Xeon).", "HSE06 single point, 4 runs (157 atoms): 427 to 659 s each on 16 vCPUs (AMD EPYC)."]}